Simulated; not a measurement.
{"formula": "Ba2EuV2O8", "space_group": "R-3m", "property": "band gap", "method": {"name": "HSE06, without phonons or spin–orbit coupling", "program": "our DFT code", "known_error": "In our tests on three rock-salt chalcogenides of divalent europium, HSE06's gap was 1 to 1.5 eV narrower than the measured one, and we have no test on its other compounds."}, "notes": ["With divalent europium this gap depends on the code: VASP's is usually about 0.3 eV narrower than our DFT code's.", "HSE06 with spin–orbit coupling isn't set up here for magnets.", "Coordinates of k are in the reciprocal axes of the conventional cell.", "The remaining notes are on the crystal's structure and ground state.", "r²SCAN can make the volume of a compound of divalent Eu 5% too small.", "r²SCAN puts europium's filled 4f states too high, so the real gap may be much wider than r²SCAN's.", "r²SCAN can choose the wrong magnetic order, or give one to a crystal that really has none."], "caution": "The crystal's structure or ground state is in some doubt; see the notes after the results.", "structure": {"cell": {"a": 5.727, "c": 21.003}, "sites": [["Ba", "6c", 0, 0, 0.2029], ["Eu", "3a", 0, 0, 0], ["V", "6c", 0, 0, 0.4027], ["O", "6c", 0, 0, 0.3224], ["O", "18h", 0.1694, 0.8306, 0.0962]], "relaxed_in": "r²SCAN", "starting_structure": "a calculated one from the Open Quantum Materials Database"}, "values": {"band_gap_eV": 1.92, "gap_type": "direct", "valence_top_at": "zone-boundary point k = (0.5, 0, 0.5)", "conduction_bottom_at": "zone-boundary point k = (0.5, 0, 0.5)", "least_direct_gap_eV": 1.92, "band_gap_with_spin_orbit_eV": null}, "ground_state": {"method": "r²SCAN", "program": "our DFT code", "energy_above_hull_meV_per_atom": 37, "band_gap_eV": 0.27, "magnetic_order": "ferromagnetic", "kind_of_order_is_decided_in_this_method": false}, "notes_on_the_results": {"notes": ["Both edges belong to the majority spin.", "The remaining notes are on the crystal's structure and ground state.", "The magnetic order is undecided, since the lowest states are too close to rank with confidence."]}, "run_times": {"this_property": ["Our DFT code, HSE06 single point with band energies (13 atoms, 49 k-points, bands at 4 k-points, spin-polarised): 42 s on 16 vCPUs (Intel Xeon)."]}}